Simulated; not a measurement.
{"formula": "ErPd3S4", "space_group": "Pm-3n", "property": "relaxed structure and formation energy", "method": {"name": "r²SCAN", "program": "our DFT code", "known_error": "On compounds of trivalent lanthanides with 4f in the core in our tests, it missed measured volumes by 1.5% and five formation enthalpies by 0.1 eV per atom on average. Its competing phases and elements may have used any of our builds. Put on one zero, their energies agreed within 0.13 meV per atom in nine of ten, but about one magnetic run in fifty ended in another state."}, "notes": ["A learned potential took the relaxation's first steps, and DFT finished it. No distortion of lower symmetry was looked for, except any that an order of spins or orbitals brings, so the crystal may be unstable against one.", "The hull is built from a list of measured and predicted phases of these elements, in the same method. Most of those were relaxed by a learned potential and then loosely by DFT, which in a few left the potential's cell as it was.", "The states at the Fermi level are averaged over about 0.1 eV.", "Our list of phases has no other structure of this formula, so none was compared.", "Er is calculated as trivalent, with its 4f electrons held in the core, so their moment and levels are left out. Its PAW file is pslibrary's, regenerated with an added f projector that was set by agreement with VASP.", "Holding 4f in the core leaves false steps in formation energy from one lanthanide to the next. The energy above the hull mostly cancels these steps. A frozen 4f shell overstates the lanthanides' contraction."], "structure": {"cell": {"a": 6.651}, "sites": [["Er", "2a", 0, 0, 0], ["Pd", "6c", 0.25, 0, 0.5], ["S", "8e", 0.25, 0.25, 0.25]], "relaxed_in": "r²SCAN", "before_relaxation": {"source": "a calculated one from the Materials Project", "space_group": "Pm-3n", "cell": {"a": 6.652}, "sites": [["Er", "2a", 0, 0, 0], ["Pd", "6c", 0.25, 0, 0.5], ["S", "8e", 0.25, 0.25, 0.25]]}}, "values": {"formation_energy_eV_per_atom": -1.031, "energy_above_hull_meV_per_atom": 18, "band_gap_eV": 0.0, "states_at_fermi_level_per_eV_per_atom": 0.42, "unenhanced_sommerfeld_coefficient_mJ_per_K2_per_mol_of_atoms": 0.99, "density_g_per_cm3": 6.94, "volume_Å3_per_atom": 18.39, "magnetic_order_without_4f_moments": "none", "dimensions_of_bonding": 3, "is_polar": false, "nearest_neighbours_Å": {"Pd–S": 2.35, "Er–S": 2.88}, "neighbours": {"Er": "8 S at 2.88 Å [ErS₈ cube]", "Pd": "4 S at 2.35 Å [PdS₄ square]", "S": "3 Pd at 2.35 Å and 2 Er at 2.88 Å"}, "shortest_distances_of_other_pairs_Å": {"Pd–Pd": 3.33, "Er–Pd": 3.72}, "lowest_mixture_of_other_formulas": [{"formula": "PdS", "space_group": "P4_2/m", "share_of_atoms": 0.528, "formation_energy_eV_per_atom": -0.467, "structure_is_from": "the Materials Project"}, {"formula": "Er2S3", "space_group": "Ia-3", "share_of_atoms": 0.312, "formation_energy_eV_per_atom": -2.407, "structure_is_by_analogy": true}, {"formula": "Pd16S7", "space_group": "I-43m", "share_of_atoms": 0.16, "formation_energy_eV_per_atom": -0.315, "structure_is_from": "the Materials Project"}], "energy_above_that_mixture_meV_per_atom": 18}, "measured": ["The measured Curie temperature is 0.65 K, from the specific heat, on a polycrystal (Abe et al., Physical Review Letters, 1999). The calculation holds the 4f electrons of Er in the core, and so leaves out their moments.", "The measured effective moment of the f ion is 9.17 μB, from the magnetic susceptibility, on a polycrystal (Abe et al., Physical Review Letters, 1999)."], "notes_on_the_results": {"notes": ["Through its 8 S, Er shares edges with 12 Pd, and corners with 8 Er. Through its 4 S, Pd shares edges with 4 Er, and corners with 8 Pd (Pd–S–Pd 120°).", "The formation energy is relative to hcp Er (taken without spin, though weak 5d moments would lower that metal by about 20 meV per atom in r²SCAN with 4f frozen), fcc Pd (ferromagnetic in r²SCAN, unlike the real metal; the moments lower that metal by about 10 meV per Pd atom) and orthorhombic S₈.", "The Er₂S₃ in the mixture lies 11 meV per atom below a measured form, which is in space group P2_1/m (COD 1526828).", "The relaxed crystal is itself among the listed phases, one from the Materials Project, and the Materials Project or the COD lists a sample in its space group.", "No lower state came from starting with parallel spins. The first, coarse run had moments, which died in the relaxation."]}, "run_times": {"relaxation_and_ground_state": ["Our DFT code, r²SCAN single point, 5 runs (16 atoms): from 8 s (108 k-points, light settings) to 21 s (500 k-points) on 4 vCPUs (AMD EPYC), summing to 75 s.", "Our DFT code, r²SCAN relaxation, 2 runs (16 atoms, 128 k-points, spin-polarised, 4 steps): 12 to 13 s each on 16 vCPUs (AMD EPYC).", "Our DFT code, r²SCAN single point with band energies (16 atoms, 256 k-points, bands at 48 k-points): 13 s on 16 vCPUs (AMD EPYC).", "Together these used 15 vCPU-minutes."]}}